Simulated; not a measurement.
{"formula": "Ca8In2Bi", "space_group": "C2/m", "property": "plasma frequency and Fermi velocity", "method": {"name": "r²SCAN", "program": "The DFT code and BoltzTraP2 26.3.1", "known_error": "In our tests on 28 metals, its plasma frequencies missed the measured ones by 13% in the median and were mostly too high, most of all in the magnets Fe and FeSn, at 1.7 and 2.6 times the measured."}, "notes": ["BoltzTraP2 interpolated the bands from 1214 irreducible k-points. The sums over the Fermi surface are at 300 K, without spin–orbit coupling. The plasma frequency is Drude's, unscreened. All electrons are taken to have one mean free path λ, which isn't calculated. Correlations that make electrons heavier are left out.", "These are the figures of the magnetic order that is given, and can change much with that order."], "caution": "The crystal's structure or ground state is in some doubt; see the notes after the results.", "structure": {"cell": {"a": 19.284, "b": 5.402, "c": 7.65, "beta": 110.23}, "sites": [["Ca", "4i", 0.0974, 0, 0.449], ["Ca", "4i", 0.166, 0, 0.9515], ["Ca", "4i", 0.2953, 0, 0.6979], ["Ca", "4i", 0.4749, 0, 0.2284], ["In", "4i", 0.3198, 0, 0.3044], ["Bi", "2a", 0, 0, 0]], "relaxed_in": "r²SCAN", "starting_structure": "a calculated one from the Alexandria database"}, "values": {"plasma_frequency_eV": 1.97, "rms_fermi_velocity_1e5_m_per_s": 3.07, "resistivity_times_mean_free_path_1e-16_ohm_m2": 41.4, "lowest_plasma_frequency_eV": 1.8, "highest_plasma_frequency_eV": 2.18, "resistivity_times_mean_free_path_along_best_axis_1e-16_ohm_m2": 35.8, "resistivity_times_mean_free_path_along_worst_axis_1e-16_ohm_m2": 48.1, "spin_polarisation_of_current_percent": 41}, "ground_state": {"method": "r²SCAN", "program": "dft", "energy_above_hull_meV_per_atom": 59, "magnetic_order": "ferromagnetic", "kind_of_order_is_decided_in_this_method": false}, "notes_on_the_results": {"notes": ["The plasma frequency is 2.18 eV at 24° from [101], 1.91 at 25° from [10−1] and 1.80 along b, with a root mean square of 1.97.", "The resistivity times λ is 35.8 × 10⁻¹⁶ Ω m² at 18° from the normal to the ab plane, 42.1 at 18° from a and 48.1 along b, with a harmonic mean of 41.4.", "The mean plasma frequency is 1.66 eV for the majority spin and 1.07 eV for the minority spin, which add in squares. In these sums the two spins have 0.34 and 0.20 states per eV and atom, with root-mean-square velocities of 3.25 and 2.72 × 10⁵ m/s. With one relaxation time, the current's spin polarisation is 41%, in favour of the majority spin.", "The remaining notes are on the crystal's structure and ground state.", "The magnetic order is undecided, since the lowest states are too close to rank with confidence. DFT often gives a metal weak moments that the real one lacks, so this one's may not be real."]}, "run_times": {"this_property": ["r²SCAN single point with band energies, 8 runs (11 atoms, 243 k-points, spin-polarised): from 2.8 min (bands at 432 k-points) to 6.1 min (bands at 320 k-points) on 16 vCPUs, summing to 28 min.", "BoltzTraP2, band interpolation and Boltzmann transport, 4 runs (11 atoms): from 3 s (11 bands, 58 irreducible k-points) to 8 s (11 bands, 1,214 irreducible k-points) on 4 vCPUs (AMD EPYC), summing to 18 s.", "Together these used 7.4 vCPU-hours."]}}